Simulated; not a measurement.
{"material": "amorphous Ge₃₃Se₆₇", "family": "selector and phase-change alloys", "design": {"base": "Se", "second": "Ge", "second_percent": 33, "third": null, "third_percent": 0, "fourth": null, "fourth_percent": 0}, "nominal_atomic_percent": {"Ge": 33.0, "Se": 67.0}, "method": "One cell of this glass, which learned potentials quenched from the melt and DFT then relaxed. One cell's values scatter about the glass's. The melts were cooled under a load, which was chosen to bring six trial glasses near their measured densities. So fast a quench leaves more disorder than a real glass has, and the composition may really crystallise or unmix. VASP then calculated the cells in r²SCAN+rVV10 at one k-point, without spin. A cell counts as relaxed if no force is over 0.15 eV/Å. A learned potential proposes how the ions follow a strain or a field, and directions in which it slides are pinned. That can leave one cell's modulus a fifth too high. The moduli are Voigt's averages, an upper bound. Neighbours are counted within 0.4 Å of the sum of their covalent radii but not across four-membered rings, and their means are over the atoms. The mean bond length averages each kind of bond's median. The formation energy is from the elements' crystals and molecules, whose runs had their own cutoff and k-meshes, with no correction. The electrons' responses are plain r²SCAN's. The spectrum is of independent electrons on a finer mesh, with the empty bands raised by HSE06's shift. Tauc's line is fitted where α is 100,000 to 400,000 per cm. The index is at 1550 nm, from that spectrum alone. The index leaves out the defects' absorption, below the Tauc gap or under 0.25 eV in r²SCAN. A nearly gapless cell's index can be a fifth from the others'.", "check_against_measurements": {"summary": "Against measurements on chalcogenide films and glasses, this method's mean error, and its root-mean-square error in a change, were: density 3% low and 4% (32 cases, and 1 with no value); Young's modulus 14% low and 20% (32 cases); index 7% high and 11% (18 cases); dielectric constant κ 4% high and 24% (8 cases, and 2 with no value); Tauc gap 22% low and 29% (27 cases). Over amorphous materials of all sorts, they were 1% high and 2% for 50 bond lengths, and 1% high and 13% for 53 coordination numbers. Between like materials the Tauc gap did no better than predicting no change. There were too few cases to judge dielectric constant κ. No formation energy or thermal conductivity was compared.", "properties": {"density": {"bar": "met", "least_change_taken_as_resolved": "10%"}, "Young's modulus": {"bar": "missed, with an error in a change of 20%, against a bar of 13% and 44% for predicting no change", "least_change_taken_as_resolved": "22%"}, "refractive index": {"bar": "missed, with an error in a change of 11%, against a bar of 3.5% and 22% for predicting no change", "least_change_taken_as_resolved": "13%"}, "mean bond length": {"bar": "missed, with an error in a change of 2.7% among films, against a bar of 2% and 22% for predicting no change", "least_change_taken_as_resolved": "4%"}, "mean coordination number": {"bar": "missed, with an error in a change of 13% (15% among films), against a bar of 10% and 69% for predicting no change", "least_change_taken_as_resolved": "17%"}}, "failed": {"Tauc gap, between like materials": "an error in a change of 29%, against a bar of 9% and 24% for predicting no change"}}, "atoms_in_the_cell": {"Ge": 33, "Se": 67}, "density_g_per_cm3": 3.933, "youngs_modulus_gpa": 11.896, "mean_coordination": 2.66, "mean_bond_length_angstrom": 2.377, "formation_energy_ev_per_atom": -0.203, "static_dielectric_constant": 7.329, "refractive_index": 2.36, "tauc_gap_ev": 1.336, "bulk_modulus_gpa": 10.018, "shear_modulus_gpa": 4.568, "electronic_dielectric_constant": 5.415, "hse06_gap_between_levels_at_gamma_ev": 2.018, "failures": [], "structure_from_the_learned_potential": {"cubic_cell_side_angstrom": 14.756, "positions_angstrom": {"Ge": [[14.154, 1.747, 8.742], [10.022, 11.857, 5.766], [14.308, 3.397, 5.433], [8.222, 5.384, 8.505], [11.289, 7.632, 3.756], [14.666, 10.619, 11.319], [6.968, 12.407, 4.554], [12.624, 13.287, 1.797], [9.573, 5.779, 11.78], [8.021, 10.833, 11.875], [8.244, 2.546, 10.85], [2.611, 11.225, 7.116], [11.523, 1.633, 10.826], [8.45, 7.043, 2.755], [5.187, 11.571, 1.684], [2.62, 7.814, 0.389], [2.852, 2.253, 14.689], [5.741, 5.195, 4.024], [7.469, 8.433, 10.108], [12.427, 1.162, 3.34], [9.56, 0.21, 5.429], [14.537, 6.346, 6.333], [8.435, 7.771, 13.936], [7.355, 3.198, 5.616], [3.179, 12.828, 4.531], [12.673, 11.734, 14.059], [13.935, 14.205, 11.784], [1.477, 5.445, 13.678], [0.693, 8.81, 8.961], [4.637, 12.448, 9.986], [6.567, 14.17, 11.431], [4.185, 0.319, 1.912], [1.239, 2.683, 11.607]], "Se": [[13.133, 14.447, 9.53], [6.321, 13.833, 9.082], [3.705, 6.277, 13.683], [13.975, 10.696, 9.031], [9.751, 9.007, 2.525], [3.681, 0.363, 4.237], [10.239, 5.571, 3.253], [10.652, 7.066, 13.434], [10.644, 13.733, 7.119], [14.494, 12.458, 0.621], [6.791, 1.52, 12.42], [13.116, 13.742, 4.057], [12.627, 4.983, 6.005], [0.918, 12.63, 12.119], [9.163, 4.432, 6.596], [14.714, 8.333, 5.0], [3.815, 5.346, 2.624], [0.351, 7.251, 14.693], [6.783, 10.521, 2.985], [3.35, 7.68, 2.655], [7.371, 0.872, 6.094], [5.254, 4.152, 6.139], [1.127, 3.741, 0.528], [4.795, 2.529, 1.274], [13.587, 7.593, 3.094], [11.966, 10.46, 5.686], [7.275, 6.764, 11.988], [6.814, 7.252, 4.47], [6.748, 4.078, 9.808], [14.331, 6.772, 8.66], [8.507, 13.082, 12.231], [9.452, 9.669, 10.379], [2.271, 0.039, 0.536], [11.88, 13.528, 12.711], [1.459, 4.737, 5.8], [5.872, 10.095, 10.913], [2.675, 10.049, 14.376], [14.118, 2.787, 3.161], [10.683, 2.123, 4.651], [6.042, 13.769, 1.28], [14.327, 1.258, 6.441], [8.013, 10.864, 6.283], [12.94, 9.807, 12.751], [0.465, 4.931, 11.62], [4.528, 13.238, 12.198], [9.441, 13.194, 3.771], [1.643, 1.887, 9.438], [1.126, 12.352, 5.67], [9.444, 1.23, 9.409], [9.675, 3.563, 12.504], [7.212, 6.544, 0.764], [2.941, 11.617, 2.522], [3.453, 2.561, 12.425], [11.056, 11.658, 1.041], [4.668, 11.858, 6.138], [7.342, 3.587, 3.27], [12.681, 3.386, 9.433], [1.542, 8.912, 11.173], [11.848, 0.673, 1.115], [6.946, 7.39, 8.082], [2.394, 8.873, 7.303], [5.016, 10.225, 14.464], [2.428, 12.245, 9.24], [10.257, 6.11, 9.561], [14.409, 1.459, 12.921], [8.265, 10.117, 14.133], [11.061, 8.324, 6.039]]}}, "structure_relaxed_by_dft": {"cubic_cell_side_angstrom": 14.807, "positions_angstrom": {"Ge": [[14.326, 1.822, 8.77], [10.05, 11.79, 5.711], [14.38, 3.476, 5.434], [8.192, 5.22, 8.553], [11.407, 7.679, 3.757], [14.72, 10.688, 11.359], [7.003, 12.197, 4.508], [12.581, 13.318, 1.796], [9.626, 5.738, 11.767], [7.499, 10.739, 11.561], [8.553, 2.399, 11.041], [2.742, 11.571, 7.268], [11.749, 1.649, 10.874], [8.562, 7.093, 2.752], [5.121, 11.581, 1.623], [2.516, 7.9, 0.484], [2.987, 2.308, 14.714], [5.878, 5.19, 3.953], [6.599, 8.035, 10.295], [12.459, 1.121, 3.411], [9.569, 0.123, 5.466], [14.714, 6.448, 6.341], [8.228, 7.66, 13.83], [7.445, 3.124, 5.551], [3.289, 12.997, 4.564], [12.704, 11.844, 14.048], [14.076, 14.294, 11.819], [1.498, 5.486, 13.764], [0.851, 8.954, 8.985], [4.522, 12.793, 10.292], [6.567, 14.349, 11.664], [4.286, 0.347, 1.878], [1.382, 2.749, 11.648]], "Se": [[13.376, 14.525, 9.528], [6.136, 14.27, 9.322], [3.672, 6.458, 13.783], [14.034, 10.711, 9.068], [9.875, 9.052, 2.503], [3.769, 0.472, 4.193], [10.347, 5.604, 3.304], [10.533, 7.18, 13.399], [10.579, 13.626, 7.155], [14.484, 12.491, 0.672], [7.262, 1.474, 12.801], [13.119, 13.719, 4.071], [12.764, 5.113, 6.072], [0.915, 12.656, 12.269], [9.229, 4.212, 6.697], [0.018, 8.471, 5.07], [3.884, 5.392, 2.628], [0.266, 7.188, 0.025], [6.696, 10.407, 2.869], [3.371, 7.709, 2.72], [7.367, 0.796, 6.016], [5.3, 4.019, 5.973], [1.221, 3.735, 0.534], [4.944, 2.547, 1.23], [13.742, 7.695, 3.155], [12.052, 10.494, 5.646], [7.275, 6.182, 12.135], [6.957, 7.217, 4.519], [6.945, 3.77, 9.972], [14.748, 6.805, 8.685], [8.345, 12.858, 12.162], [8.744, 9.302, 10.211], [2.341, 0.107, 0.531], [11.98, 13.712, 12.746], [1.505, 4.822, 5.624], [5.248, 10.536, 10.628], [2.385, 10.152, 14.572], [14.126, 2.774, 3.187], [10.774, 2.049, 4.799], [6.091, 13.752, 1.298], [14.504, 1.343, 6.463], [8.106, 10.626, 6.132], [12.951, 9.904, 12.75], [0.524, 4.966, 11.69], [4.417, 13.756, 12.46], [9.456, 13.19, 3.771], [1.769, 2.003, 9.46], [1.24, 12.582, 5.727], [9.683, 1.011, 9.585], [10.167, 3.529, 12.453], [7.251, 6.53, 0.856], [2.936, 11.727, 2.598], [3.606, 2.748, 12.478], [11.002, 11.756, 0.902], [4.81, 12.139, 6.212], [7.538, 3.595, 3.215], [12.803, 3.429, 9.434], [1.596, 9.03, 11.241], [11.855, 0.696, 1.174], [6.607, 6.873, 8.137], [2.572, 9.194, 7.384], [4.738, 10.344, 14.403], [2.383, 12.726, 9.287], [10.217, 6.095, 9.519], [14.654, 1.465, 12.985], [7.803, 9.992, 13.876], [11.181, 8.356, 6.043]]}}, "run_times": ["melt and quench on a learned NEP in LAMMPS, and an anneal on PET-MAD-S 1.6, 6 runs (100 atoms): 841 to 911 s each on 4 vCPUs (AMD EPYC).", "r²SCAN+rVV10 relaxation in VASP, 6 runs (100 atoms): 719 to 3,227 s each on 16 vCPUs (AMD EPYC, Intel Xeon).", "r²SCAN response to a field in VASP, 4 runs (100 atoms): 1,392 to 2,460 s each on 16 vCPUs (AMD EPYC).", "r²SCAN+rVV10 force constants in VASP, 4 runs (100 atoms): 354 to 859 s each on 16 vCPUs (AMD EPYC, Intel Xeon).", "r²SCAN+rVV10 elastic constants in VASP, 6 runs (100 atoms): 725 to 1,510 s each on 16 vCPUs (AMD EPYC, Intel Xeon).", "HSE06 levels in VASP, 4 runs (100 atoms): 120 to 255 s each on 16 vCPUs (AMD EPYC).", "r²SCAN optical spectrum in VASP, 4 runs (100 atoms): 504 to 810 s each on 16 vCPUs (AMD EPYC, Intel Xeon)."]}